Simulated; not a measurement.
{"material": "HfIr₃ on 3C-SiC(110)", "family": "contacts to silicon carbide", "design": {"semiconductor": "3C-SiC", "face": "(110)", "contact": "HfIr3"}, "name": "HfIr₃ on 3C-SiC(110)", "semiconductor": "3C-SiC", "semiconductor_face": "(110)", "contact": "HfIr3", "contact_structure": "relaxed from COD 1522740", "contact_space_group": "Pm-3m", "spin": "none, so any magnetic order is left out", "terminating_element": null, "segregated_element": null, "method": "Periodic cells of alternating semiconductor and contact, each with two interfaces and its own orientation of the contact, which takes the strain. The learned potential PET-MAD chose each cell's endings and arrangement. Our DFT code then relaxed all but the semiconductor's middle in r²SCAN (PAW, 480 eV). A barrier joins r²SCAN's Fermi level to the bulk's HSE06 band edges through the electrostatic potential in that middle, with spin–orbit coupling in the valence edge. It and the interface energy are means of the cell's two interfaces. The interface energy is against the bulk semiconductor and the strained contact, whose strain energy is the learned potential's, at the chemical potentials given, which are in the middle of any range that is left free, and against the pure element for any added atoms. That with no reservoir has each cell at the potentials that favour it least, of those that the two crystals allow. A relaxation has settled once its forces are under 0.12 eV/Å and the next step promises under 0.03 eV, or once they are under 0.35 eV/Å and two steps have gained under 0.03 eV.", "check_against_measurements": {"summary": "This method failed its comparison with measurements on such contacts. Against 8 published barriers of cleanly laid or reacted contacts on bare 6H-SiC, it was 0.39 eV off (root mean square), and 0.18 eV too high on average. Seven more, on oxygen-covered 3C-SiC, were 0.71 eV too low. Over all 15, the difference between two contacts was 0.51 eV off, which is worse than the 0.41 eV of predicting none, and had the right sign in only 12 of 23 pairs that differ by 0.2 eV or more. Most compounds, and interface energies, are unchecked. The calculated gaps are 0.11 to 0.14 eV under the measured ones in Hara's thesis (Kyoto University). So these values are this method's, and aren't known to be a real contact's.", "properties": {}}, "notes": ["every interface is clean and at 0 K; the search lets the outer 3 to 4 Å of each crystal mix, which for a reactive metal can take up most or all of the contact, as that may be only 11 Å thick", "the search is short and can miss the lowest arrangement, and the barriers have no image lowering or band bending", "the k-mesh is shifted to leave out the zone's centre, so states at a band's very edge aren't sampled; a negative barrier means that the Fermi level lies in the band, and its size is rough", "VASP supplied the band edges' small steps from the k-mesh to the true extrema, and the spin–orbit shift"], "caution": "Some of these results are doubtful; see the notes after them.", "electron_barrier_eV": 0.78, "hole_barrier_eV": 1.44, "hse06_band_gap_eV": 2.22, "interface_energy_J_per_m2": 1.62, "interface_energy_with_no_reservoir_J_per_m2": 2.36, "values_are": "means over the cells", "cells_without_a_result": 0, "barrier_standard_error_eV": 0.31, "barrier_standard_error_is": "from the difference between a cell's two interfaces", "chemical_potentials_against_the_elements_eV": {"Si": -0.36, "C": -0.36, "Hf": -1.7, "Ir": -0.57}, "cells": [{"contact_face": "(110)", "contact_strains_percent": [-4.4, -4.4], "area_angstrom2": 40.2, "formula": "C38Hf10Ir26Si42", "electron_barrier_eV": 0.78, "hole_barrier_eV": 1.44, "interface_energy_J_per_m2": 1.62, "rough_electron_barriers_at_the_semiconductors_upper_and_lower_faces_from_the_field_in_its_middle_eV": [0.47, 1.09], "k_mesh": [6, 4, 1], "largest_force_eV_per_angstrom": 0.092, "relaxation_settled": true, "thickest_mixed_layer_angstrom": 2.0, "contact_atoms": 36, "contact_atoms_over_3.6_angstrom_from_the_semiconductors": 18, "structure_from_the_learned_potential": {"lattice_angstrom": [[3.079, 4.354, 0.0], [-6.157, 4.354, 0.0], [-2.908, -0.222, 34.758]], "species": ["Hf", "Hf", "Ir", "Ir", "Ir", "Ir", "Ir", "Ir", "Si", "Ir", "Hf", "Hf", "Ir", "Ir", "Si", "C", "Si", "C", "Si", "Si", "Si", "C", "Si", "C", "C", "C", "Si", "C", "C", "Si", "Si", "Si", "C", "Si", "C", "Si", "C", "Si", "C", "Si", "C", "Si", "C", "Si", "C", "Si", "C", "Si", "C", "Si", "C", "Si", "C", "Si", "C", "Si", "C", "Si", "C", "Si", "C", "Si", "C", "Si", "C", "Si", "C", "Si", "C", "Si", "C", "Si", "C", "Si", "C", "Si", "C", "Si", "C", "C", "Si", "C", "Si", "Si", "C", "Si", "Si", "C", "C", "Si", "C", "Si", "Si", "Hf", "Hf", "Ir", "Ir", "Ir", "Ir", "Ir", "Ir", "Ir", "Hf", "Hf", "Ir", "Ir", "Ir", "Ir", "Hf", "Hf", "Ir", "Ir", "Ir", "Ir", "Ir", "Ir"], "cartesian_positions_angstrom": [[-0.137, 1.708, -15.517], [-3.17, 3.857, -15.335], [-1.604, 6.011, -15.242], [1.39, 3.883, -15.263], [-2.447, 8.206, -13.94], [-0.866, 3.855, -13.798], [-3.936, 6.082, -13.804], [0.687, 6.044, -13.781], [0.094, 1.518, -12.879], [-3.245, 3.876, -12.423], [1.371, 3.928, -12.289], [-1.673, 6.09, -12.175], [-1.178, 2.619, -11.38], [-4.624, 5.732, -10.891], [-2.896, 4.29, -10.073], [1.469, 5.296, -10.054], [-3.116, 8.635, -9.978], [-1.514, 5.516, -9.957], [-0.159, 4.295, -9.902], [1.529, 2.183, -8.574], [-1.555, 2.128, -8.515], [-3.069, 3.261, -8.487], [-1.527, 6.549, -8.466], [-3.064, 7.615, -8.429], [-0.026, 3.229, -8.386], [-4.612, 5.444, -6.979], [-3.067, 4.362, -6.95], [1.527, 5.43, -6.93], [-1.532, 5.45, -6.917], [-0.002, 0.011, -6.922], [-0.007, 4.343, -6.893], [-1.538, 6.534, -5.388], [-3.079, 3.273, -5.396], [-4.614, 6.528, -5.41], [-3.077, 7.623, -5.386], [-1.544, 2.175, -5.396], [-0.001, 3.254, -5.368], [-3.079, 4.354, -3.848], [-1.539, 5.442, -3.848], [-6.157, 4.354, -3.848], [-4.618, 5.442, -3.848], [0.0, 4.354, -3.848], [-1.539, 1.088, -3.848], [-1.539, 6.531, -2.309], [-3.079, 3.265, -2.309], [-4.618, 6.531, -2.309], [-3.079, 7.619, -2.309], [-1.539, 2.177, -2.309], [0.0, 3.265, -2.309], [-3.079, 4.354, -0.77], [-1.539, 5.442, -0.77], [-6.157, 4.354, -0.77], [-4.618, 5.442, -0.77], [0.0, 4.354, -0.77], [-1.539, 1.088, -0.77], [-1.539, 6.531, 0.77], [-3.079, 3.265, 0.77], [-4.618, 6.531, 0.77], [-3.079, 7.619, 0.77], [-1.539, 2.177, 0.77], [0.0, 3.265, 0.77], [-3.079, 4.354, 2.309], [-1.539, 5.442, 2.309], [-6.157, 4.354, 2.309], [-4.618, 5.442, 2.309], [0.0, 4.354, 2.309], [-1.539, 1.088, 2.309], [-1.539, 6.531, 3.848], [-3.079, 3.265, 3.848], [-4.618, 6.531, 3.848], [-3.079, 7.619, 3.848], [-1.539, 2.177, 3.848], [0.0, 3.265, 3.848], [-3.082, 4.361, 5.379], [-1.538, 5.444, 5.398], [-6.153, 4.354, 5.4], [-4.617, 5.446, 5.386], [-0.0, 4.352, 5.376], [-1.543, 1.084, 5.4], [-0.006, 3.23, 6.894], [-1.542, 6.535, 6.939], [-3.077, 3.265, 6.914], [-4.605, 6.521, 6.948], [-1.552, 2.174, 6.952], [-3.073, 7.611, 6.948], [-0.005, 4.36, 8.356], [-3.114, 4.383, 8.421], [1.525, 5.417, 8.435], [-4.614, 5.456, 8.44], [-6.127, 4.362, 8.503], [-1.509, 5.456, 8.514], [-1.235, 6.642, 10.107], [1.265, 5.041, 10.318], [-4.58, 5.837, 10.675], [-1.467, 3.679, 10.704], [-3.041, 7.984, 10.766], [-2.236, 5.782, 12.165], [-3.781, 3.631, 12.191], [-0.718, 1.512, 12.228], [0.816, 3.64, 12.264], [-1.497, 3.652, 13.626], [-4.538, 5.802, 13.629], [0.039, 5.83, 13.699], [-3.003, 7.986, 13.736], [-3.776, 3.647, 15.134], [-0.714, 1.47, 15.096], [-2.25, 5.808, 15.139], [0.823, 3.639, 15.093], [-4.58, 5.832, 16.528], [-1.461, 3.627, 16.581], [-3.037, 8.006, 16.556], [0.074, 5.807, 16.524], [-2.281, 5.821, 17.96], [0.847, 3.617, 18.017], [-3.804, 3.666, 17.945], [-0.678, 1.458, 18.033]]}, "structure_relaxed_in_r2scan": {"lattice_angstrom": [[3.079, 4.354, 0.0], [-6.157, 4.354, 0.0], [-2.952, -0.128, 34.767]], "species": ["Hf", "Hf", "Ir", "Ir", "Ir", "Ir", "Ir", "Ir", "Si", "Ir", "Hf", "Hf", "Ir", "Ir", "Si", "C", "Si", "C", "Si", "Si", "Si", "C", "Si", "C", "C", "C", "Si", "C", "C", "Si", "Si", "Si", "C", "Si", "C", "Si", "C", "Si", "C", "Si", "C", "Si", "C", "Si", "C", "Si", "C", "Si", "C", "Si", "C", "Si", "C", "Si", "C", "Si", "C", "Si", "C", "Si", "C", "Si", "C", "Si", "C", "Si", "C", "Si", "C", "Si", "C", "Si", "C", "Si", "C", "Si", "C", "Si", "C", "C", "Si", "C", "Si", "Si", "C", "Si", "Si", "C", "C", "Si", "C", "Si", "Si", "Hf", "Hf", "Ir", "Ir", "Ir", "Ir", "Ir", "Ir", "Ir", "Hf", "Hf", "Ir", "Ir", "Ir", "Ir", "Hf", "Hf", "Ir", "Ir", "Ir", "Ir", "Ir", "Ir"], "cartesian_positions_angstrom": [[-0.077, 1.689, -15.552], [-3.137, 3.861, -15.358], [-1.577, 6.02, -15.284], [1.449, 3.861, -15.271], [-2.39, 8.22, -13.914], [-0.819, 3.844, -13.832], [-3.88, 6.084, -13.748], [0.729, 6.033, -13.807], [0.109, 1.55, -12.92], [-3.193, 3.852, -12.446], [1.418, 3.936, -12.259], [-1.594, 6.03, -12.167], [-1.123, 2.655, -11.396], [-4.612, 5.679, -10.909], [-2.894, 4.274, -10.083], [1.483, 5.331, -10.054], [-3.103, 8.698, -9.919], [-1.509, 5.515, -9.964], [-0.142, 4.291, -9.903], [1.533, 2.181, -8.577], [-1.546, 2.134, -8.498], [-3.062, 3.26, -8.49], [-1.522, 6.546, -8.465], [-3.062, 7.614, -8.433], [-0.011, 3.233, -8.382], [-4.609, 5.444, -6.982], [-3.065, 4.363, -6.951], [1.533, 5.431, -6.924], [-1.53, 5.452, -6.918], [0.004, 0.009, -6.915], [-0.003, 4.344, -6.888], [-1.536, 6.535, -5.388], [-3.077, 3.273, -5.397], [-4.612, 6.528, -5.41], [-3.076, 7.622, -5.384], [-1.542, 2.177, -5.391], [0.001, 3.254, -5.365], [-3.079, 4.354, -3.848], [-1.539, 5.442, -3.848], [-6.157, 4.354, -3.848], [-4.618, 5.442, -3.848], [0.0, 4.354, -3.848], [-1.539, 1.088, -3.848], [-1.539, 6.531, -2.309], [-3.079, 3.265, -2.309], [-4.618, 6.531, -2.309], [-3.079, 7.619, -2.309], [-1.539, 2.177, -2.309], [0.0, 3.265, -2.309], [-3.079, 4.354, -0.77], [-1.539, 5.442, -0.77], [-6.157, 4.354, -0.77], [-4.618, 5.442, -0.77], [0.0, 4.354, -0.77], [-1.539, 1.088, -0.77], [-1.539, 6.531, 0.77], [-3.079, 3.265, 0.77], [-4.618, 6.531, 0.77], [-3.079, 7.619, 0.77], [-1.539, 2.177, 0.77], [0.0, 3.265, 0.77], [-3.079, 4.354, 2.309], [-1.539, 5.442, 2.309], [-6.157, 4.354, 2.309], [-4.618, 5.442, 2.309], [0.0, 4.354, 2.309], [-1.539, 1.088, 2.309], [-1.539, 6.531, 3.848], [-3.079, 3.265, 3.848], [-4.618, 6.531, 3.848], [-3.079, 7.619, 3.848], [-1.539, 2.177, 3.848], [0.0, 3.265, 3.848], [-3.081, 4.366, 5.375], [-1.535, 5.446, 5.404], [-6.154, 4.357, 5.395], [-4.617, 5.448, 5.388], [-0.0, 4.353, 5.373], [-1.545, 1.084, 5.399], [-0.013, 3.232, 6.89], [-1.541, 6.553, 6.933], [-3.071, 3.283, 6.92], [-4.603, 6.533, 6.939], [-1.556, 2.179, 6.936], [-3.072, 7.62, 6.942], [-0.017, 4.344, 8.363], [-3.103, 4.416, 8.421], [1.512, 5.398, 8.412], [-4.616, 5.474, 8.449], [-6.129, 4.376, 8.489], [-1.504, 5.49, 8.526], [-1.283, 6.681, 10.092], [1.335, 5.186, 10.305], [-4.572, 5.941, 10.654], [-1.475, 3.785, 10.711], [-3.028, 8.073, 10.762], [-2.226, 5.876, 12.163], [-3.791, 3.713, 12.172], [-0.693, 1.622, 12.212], [0.833, 3.77, 12.206], [-1.483, 3.745, 13.603], [-4.539, 5.906, 13.608], [0.06, 5.92, 13.691], [-3.005, 8.086, 13.714], [-3.762, 3.743, 15.1], [-0.702, 1.563, 15.105], [-2.238, 5.904, 15.125], [0.823, 3.728, 15.1], [-4.56, 5.913, 16.511], [-1.466, 3.724, 16.566], [-3.021, 8.091, 16.531], [0.07, 5.908, 16.512], [-2.268, 5.903, 17.948], [0.846, 3.708, 17.982], [-3.796, 3.758, 17.941], [-0.675, 1.556, 17.983]]}}], "notes_on_the_results": {"notes": ["in its cell the two crystals have mixed, so the interface isn't abrupt: the barrier there is that of the mixed layer found, and not of the contact's own crystal and face, and the interface energy includes the heat of that reaction, as far as this thin cell and short search let it go", "the search could add or remove atoms at the chemical potentials given, as if from a reservoir, and the interface energy includes what that gained; had the two crystals been their only source, with pure elements left over, the same cells would give 2.36 J/m², or less if those elements reacted in turn"]}, "run_times": ["structure search with the learned potential PET-MAD (116 atoms): 1,104 s on 16 vCPUs (AMD EPYC).", "r²SCAN relaxation in our DFT code (116 atoms): 188 s on 16 vCPUs (Intel Xeon).", "r²SCAN single point in our DFT code (116 atoms): 549 s on 16 vCPUs (Intel Xeon)."]}